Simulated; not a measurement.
{"formula": "La2In3Si2", "space_group": "C2/m", "property": "optical response and colour of a metal", "method": {"name": "r²SCAN", "program": "dft", "known_error": "In our tests on 21 metals, its reflectance near 633 nm missed the measured one by 4 percentage points in the median, but by 19 to 28 in copper, TiN and AuAl₂, and in an earlier test by 38 in VN."}, "notes": ["The spectrum is that of independent particles, without local fields or spin–orbit coupling. The free electrons' damping isn't calculated, but taken as 0.1 eV. The transitions between bands are smeared by 0.1 eV, and their lifetimes, which would smooth peaks and dips, are left out.", "A reflectance is a flat surface's at normal incidence, and the colour is that of its mirror reflection in daylight. They and ε are means over polarisations. The film is free-standing and has that mean ε, and the sunlight is AM1.5G. The sphere is far smaller than the wavelength, and a value for a range is a mean over photon energy.", "r²SCAN misplaces the f levels of La, so the transitions from or to them are unreliable.", "The lowest plasmon is taken as the first energy at which ε₁ rises through zero with an ε₂ under 2, or under 5 if that zero is sharp. The strongest peak of energy loss can lie far higher. Over 8 eV ε₁ often grazes zero, so the plasmon can be many eV wide, and another zero could have counted. Its energy hasn't been tested against measurement."], "structure": {"cell": {"a": 11.145, "b": 4.447, "c": 7.168, "beta": 101.26}, "sites": [["La", "4i", 0.3771, 0, 0.6713], ["In", "2a", 0, 0, 0], ["In", "4i", 0.3086, 0, 0.1454], ["Si", "4i", 0.0869, 0, 0.6213]], "relaxed_in": "r²SCAN", "starting_structure": "a guess, made by putting other elements into a known structure and scaling its cell"}, "values": {"unscreened_plasma_energy_of_free_electrons_eV": 3.91, "least_unscreened_plasma_energy_over_polarisations_eV": 3.53, "polarisation_of_plasmon_and_onset": "in the direction in which the crystal conducts best", "lowest_plasmon_eV": 12.77, "interband_onset_eV": null, "reflectance_percent": {"450 nm": 55, "550 nm": 58, "633 nm": 60, "650 nm": 61}, "permittivity_at_633_nm": {"ε1": -5.6, "ε2": 22}, "interband_ε2": {"0.5 eV": 57, "0.75 eV": 57, "1 eV": 45, "1.25 eV": 35, "1.5 eV": 32, "2 eV": 21, "3 eV": 15, "5 eV": 7.7}, "plasmonic_quality_−ε1/ε2_at_633_nm": 0.25, "colour_CIELAB": {"L*": 81, "a*": 0, "b*": 2, "C*": 2}, "sunlight_absorbed_by_an_opaque_piece_percent": 38, "daylight_through_a_10_nm_film_percent": 21, "width_of_hyperbolic_range_eV": 0.0, "absorption_of_a_small_sphere_in_water_um2_per_um3": {"400 to 700 nm": 15, "700 to 1350 nm": 4.2}, "mean_interband_ε2_from_800_to_2500_nm": 45}, "ground_state": {"method": "r²SCAN", "program": "dft", "energy_above_hull_meV_per_atom": 60, "magnetic_order": "none"}, "notes_on_the_results": {"notes": ["The free electrons' plasma energy is 3.91 eV (4.1 along b, 4.1 at 44° from a and 3.5 at 32° from c). The plasmon is given for light polarised in the direction in which the crystal conducts best. With the transitions between bands, the lowest plasmon lies at 12.77 eV, where that polarisation's ε₁ rises through zero and ε₂, with the free electrons' part, is 0.31.", "For light polarised in the direction in which the crystal conducts best, the ε₂ of the transitions between bands is already over 1 at 0.3 eV, the lowest energy that is looked at, so no onset is given. A clear window, in which it stays under 1 just above the plasmon, is looked for only where the plasmon lies under 5 eV.", "At 633 nm, depending on the polarisation, the reflectance runs from 59 to 63%, a contrast of 5 points by the unrounded values.", "The absorption of a small sphere of it in water has no strong, clear peak between 0.5 and 5 eV, but rises to 68 μm² per μm³ by 5 eV. The sphere's plasmon needs ε₁ near −3.5 and a small ε₂.", "From 0.47 eV to 0.98 eV, ε₁ is negative for one polarisation and positive for another, and that is the widest of several such stretches. But to count as hyperbolic it has to be larger in size than ε₂ in both, and no such range is 0.05 eV wide. Within that stretch it comes nearest at 0.68 eV, where ε is −21 + 65i along b and 14 + 58i at 22° from c."]}, "run_times": {"this_property": ["r²SCAN single point with independent-particle optics (7 atoms, 360 k-points, 180-point k-mesh for the optics, 108 bands, k·p interpolation between the k-points): 1.7 min on 4 vCPUs (AMD EPYC)."]}}